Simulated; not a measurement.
{"formula": "NaLi3ZnTeO6", "space_group": "C2", "property": "refractive index and optical absorption", "method": {"name": "r²SCAN by independent particles, moved to HSE06's gap, without excitons, local fields, phonons or spin–orbit coupling", "program": "dft", "known_error": "In our tests on 54 crystals with direct gaps over 1.2 eV, it missed the refractive index measured below the gap by 3% on average, while Abbe numbers were about a quarter too high, and absorption near the edge was often only half the measured."}, "notes": ["If p, d or f levels of Te form a band edge, spin–orbit coupling mixes them, which can brighten a weak or forbidden transition, though not one that parity forbids, and can shrink the spread between polarisations.", "The remaining notes are on the crystal's structure and ground state.", "The gap in r²SCAN is typically 20 to 30% too narrow, by our tests."], "structure": {"cell": {"a": 5.232, "b": 9.129, "c": 5.312, "beta": 109.96}, "sites": [["Na", "2a", 0, 0, 0], ["Li", "2a", 0, 0.3331, 0], ["Li", "2a", 0, 0.6809, 0], ["Li", "2b", 0, 0.8485, 0.5], ["Zn", "2b", 0, 0.5194, 0.5], ["Te", "2b", 0, 0.1861, 0.5], ["O", "4c", 0.2193, 0.3359, 0.731], ["O", "4c", 0.231, 0.1879, 0.2826], ["O", "4c", 0.2397, 0.037, 0.7182]], "relaxed_in": "r²SCAN", "starting_structure": "a calculated one from the Open Quantum Materials Database"}, "values": {"refractive_index_at_long_wavelengths": 1.77, "electronic_permittivity": 3.14, "refractive_index_at_589_nm": 1.79, "refractive_index_at_589_nm_by_polarisation": {"nearly perpendicular to the ab plane": 1.77, "along b": 1.8, "at 4° from a": 1.81}, "birefringence_at_long_wavelengths": 0.033, "birefringence_at_589_nm": 0.035, "abbe_number": 50, "onset_of_direct_absorption_at_1_per_μm_eV": 5.47, "onset_above_band_gap_eV": 0.81, "onset_of_direct_absorption_at_10_per_μm_eV": 5.94, "direct_absorption_at_589_nm_per_μm": 0, "efficiency_of_an_ideal_solar_cell_0.5_μm_thick_by_direct_absorption_percent": 0.0}, "ground_state": {"method": "r²SCAN", "program": "dft", "energy_above_hull_meV_per_atom": 6, "magnetic_order": "none"}, "notes_on_the_results": {"notes": ["Every transition is moved up by 1.24 eV, which makes the least direct gap 4.84 eV, as in HSE06. The band gap in HSE06 is 4.66 eV, and without phonons nothing is absorbed between the two.", "The transition across r²SCAN's least direct gap, at Γ, is weak: its Kane energy 2|p|²/m is 0.05 eV, as a mean over polarisations. The first transition at that point whose mean Kane energy is 1 eV or more lies 0.82 eV higher.", "Direct absorption that is under 1 per μm, but can still matter in a thick piece, begins at the least direct gap of 4.84 eV.", "Some polarisation reaches 1 per μm at 5.32 eV, and at 5.55 eV all of them do, a spread of 0.23 eV. The first polarisation lies at 7° from a and the last along b, 90° apart.", "Up to 12 eV, the mean ε₂, smoothed by 0.1 eV, has peaks of 1.5 at 7.0 eV, 4.8 at 10.0 eV and 5.1 at 11.5 eV.", "The onsets share the error of HSE06's gap. In our tests on crystals other than halides to which it gave 4 to 6 eV, HSE06 missed 14 measured band gaps by 0.4 eV on average, nearly always too narrow, and 28 edges of absorption by as much, either way."]}, "run_times": {"this_property": ["HSE06 single point with band energies (12 atoms, 36 k-points, bands at 4 k-points): 16 s on 16 vCPUs (Intel Xeon).", "r²SCAN single point with independent-particle optics (12 atoms, 135 k-points, 71 bands, k·p interpolation between the k-points): 68 s on 4 vCPUs (Intel Xeon).", "r²SCAN single point with independent-particle optics (12 atoms, 135 k-points, 1 k-point for the optics, 19 empty bands): 35 s on 4 vCPUs (Intel Xeon).", "Together these used 11 vCPU-minutes."]}}